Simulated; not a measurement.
{"formula": "RbSnICl2", "space_group": "P2_1/m", "property": "relaxed structure and formation energy", "method": {"name": "r²SCAN+rVV10", "program": "dft"}, "notes": ["The values with spin–orbit coupling rest on a further run, with no atom moved. All the others leave it out.", "The hull is built from a list of measured and predicted phases of these elements, in the same method. Most of those were relaxed by a learned potential and then loosely by DFT, which in a few left the potential's cell as it was.", "The formation energy is relative to bcc Rb, grey Sn, solid I₂ and Cl₂ molecules.", "Our list of phases has no other structure of this formula, so none was compared.", "The gap of a halide in r²SCAN+rVV10 is typically 25 to 35% too narrow, by our tests.", "With spin–orbit coupling a gap in r²SCAN+rVV10 is usually too narrow, so it needn't be nearer the real one than the gap without."], "structure": {"cell": {"a": 6.266, "b": 7.057, "c": 8.088, "beta": 103.19}, "sites": [["Rb", "2e", 0.1852, 0.25, 0.3248], ["Sn", "2e", 0.3659, 0.25, 0.8881], ["I", "2e", 0.8394, 0.25, 0.8692], ["Cl", "4f", 0.2963, -0.007, 0.6717]], "relaxed_in": "r²SCAN+rVV10", "before_relaxation": {"source": "a calculated one, made by putting other elements into a structure from the Materials Project or the Crystallography Open Database and relaxing it with the learned potential PET-OMat", "space_group": "P2_1/m", "cell": {"a": 6.439, "b": 7.49, "c": 8.713, "beta": 106.19}, "sites": [["Rb", "2e", 0.1584, 0.25, 0.3257], ["Sn", "2e", 0.3906, 0.25, 0.8679], ["I", "2e", 0.8608, 0.25, 0.87], ["Cl", "4f", 0.3084, 0.0015, 0.6649]]}}, "values": {"formation_energy_eV_per_atom": -1.455, "energy_above_hull_meV_per_atom": 15, "cohesive_energy_eV_per_atom": 3.13, "band_gap_eV": 2.37, "gap_is_direct": true, "least_direct_gap_eV": 2.37, "density_g_per_cm3": 3.83, "volume_Å3_per_atom": 34.82, "magnetic_order": "none", "formation_energy_with_spin_orbit_eV_per_atom": -1.447, "band_gap_with_spin_orbit_eV": 2.26, "least_direct_gap_with_spin_orbit_eV": 2.26, "dimensions_of_bonding": 3, "is_polar": false, "nearest_neighbours_Å": {"Sn–Cl": 2.49, "Sn–I": 3.01, "Rb–Cl": 3.28}, "neighbours": {"Rb": "6 Cl (2 at 3.28, 2 at 3.48 and 2 at 3.67 Å) and 3 I (1 at 3.82 and 2 at 3.85 Å)", "Sn": "2 Cl at 2.49 Å (94° apart) and 2 I at 3.01 and 3.27 Å [SnCl₂I₂, with angles of 87, 89, 94 and 175°]", "I": "2 Sn at 3.01 and 3.27 Å (175° apart) and 3 Rb (1 at 3.82 and 2 at 3.85 Å)", "Cl": "1 Sn at 2.49 Å and 3 Rb (1 at 3.28, 1 at 3.48 and 1 at 3.67 Å)"}, "shortest_distances_of_other_pairs_Å": {"Rb–Sn": 3.95}, "lowest_mixture_of_other_formulas": [{"formula": "RbSn2Cl5", "space_group": "I4/mcm", "share_of_atoms": 0.492, "formation_energy_eV_per_atom": -1.53, "structure_is_by_analogy": true}, {"formula": "Rb3SnI2Cl3", "space_group": "Pnma", "share_of_atoms": 0.277, "formation_energy_eV_per_atom": -1.733, "structure_is_from": "OQMD"}, {"formula": "RbSnI3", "space_group": "Pnma", "share_of_atoms": 0.231, "formation_energy_eV_per_atom": -1.028, "structure_is_from": "the Materials Project"}], "energy_above_that_mixture_meV_per_atom": 15}, "notes_on_the_results": {"notes": ["DFT reaches this structure both by itself and after a learned potential has taken the relaxation's first steps. No distortion of lower symmetry was looked for, except any that an order of spins or orbitals brings, so the crystal may be unstable against one.", "Through its 2 I and 2 Cl, Sn shares corners with 2 Sn (Sn–I–Sn 175°). That count leaves out Rb.", "No moments survive from a start with parallel spins.", "The band gap is direct, at the zone-boundary point k = (0.5, 0, −0.5). Here k is in the reciprocal axes of the conventional cell."], "on_the_method": {"known_error": "On compounds with a large volume per atom in our tests, it missed measured formation enthalpies by 0.06 eV per atom and volumes by 1.7% on average. Its competing phases and elements may have used any of our builds. Put on one zero, their energies agreed within 0.13 meV per atom in nine of ten, but about one magnetic run in fifty ended in another state."}}, "run_times": {"relaxation_and_ground_state": ["The learned potential PET-MAD, first guess at the structure, which DFT may not use (10 atoms): 18 s on 4 vCPUs (AMD EPYC).", "r²SCAN+rVV10 single point, 3 runs (10 atoms): from 6 s (24 k-points) to 31 s (24 k-points, spin-polarised) on 4 vCPUs (Intel Xeon), summing to 66 s.", "r²SCAN+rVV10 single point (10 atoms, 120 k-points): 8 s on 16 vCPUs (Intel Xeon).", "r²SCAN+rVV10 relaxation, 2 runs (10 atoms): 8 s (24 k-points, 2 steps) and 17 s (30 k-points, 9 steps) on 16 vCPUs (Intel Xeon).", "r²SCAN+rVV10 relaxation (10 atoms, 20 k-points, 7 steps): 29 s on 4 vCPUs (Intel Xeon).", "r²SCAN+rVV10 single point with band energies (10 atoms, 30 k-points, bands at 85 k-points): 17 s on 16 vCPUs (Intel Xeon).", "r²SCAN+rVV10 single point with band energies (10 atoms, 30 k-points, bands at 16 k-points): 17 s on 4 vCPUs (Intel Xeon).", "r²SCAN+rVV10+SOC single point with band energies, 2 runs (10 atoms, 24 k-points): 14 s (bands at 11 k-points) and 28 s (with a search for the band edges over many further k-points) on 16 vCPUs (Intel Xeon).", "Together these used 33 vCPU-minutes."]}}